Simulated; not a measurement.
{"formula": "Mg3InN", "space_group": "Pm-3m", "property": "relaxed structure and formation energy", "method": {"name": "r²SCAN", "program": "dft", "known_error": "On compounds other than oxides and halides in our tests, it missed measured formation enthalpies by 0.06 eV per atom and volumes by 1.6% on average. Its competing phases and elements may have used one too. Put on one zero, their energies agreed within 0.13 meV per atom in nine of ten, but about one magnetic run in fifty ended in another state."}, "notes": ["A learned potential took the relaxation's first steps, and DFT finished it. No distortion of lower symmetry was looked for, except any that an order of spins or orbitals brings, so the crystal may be unstable against one.", "The hull is built from a list of measured and predicted phases of these elements, in the same method. Most of those were relaxed by a learned potential and then loosely by DFT, which in a few left the potential's cell as it was.", "The states at the Fermi level are averaged over about 0.1 eV.", "The formation energy is relative to hcp Mg, tetragonal In and N₂ molecules.", "Our list of phases has no other structure of this formula, so none was compared."], "structure": {"cell": {"a": 4.36}, "sites": [["Mg", "3c", 0, 0.5, 0.5], ["In", "1a", 0, 0, 0], ["N", "1b", 0.5, 0.5, 0.5]], "relaxed_in": "r²SCAN", "before_relaxation": {"source": "a calculated one from the Open Quantum Materials Database", "space_group": "Pm-3m", "cell": {"a": 4.37}, "sites": [["Mg", "3c", 0, 0.5, 0.5], ["In", "1a", 0, 0, 0], ["N", "1b", 0.5, 0.5, 0.5]]}}, "values": {"formation_energy_eV_per_atom": -0.428, "energy_above_hull_meV_per_atom": 99, "cohesive_energy_eV_per_atom": 2.89, "band_gap_eV": 0.0, "states_at_fermi_level_per_eV_per_atom": 0.26, "unenhanced_sommerfeld_coefficient_mJ_per_K2_per_mol_of_atoms": 0.61, "density_g_per_cm3": 4.04, "volume_Å3_per_atom": 16.57, "magnetic_order": "none", "dimensions_of_bonding": 3, "is_polar": false, "nearest_neighbours_Å": {"Mg–N": 2.18, "Mg–In": 3.08}, "neighbours": {"Mg": "2 N at 2.18 Å (180° apart), 8 Mg at 3.08 Å and 4 In at 3.08 Å", "In": "12 Mg at 3.08 Å [cuboctahedron]", "N": "6 Mg at 2.18 Å [NMg₆ octahedron]"}, "lowest_mixture_of_other_formulas": [{"formula": "Mg3N2", "space_group": "Ia-3", "share_of_atoms": 0.5, "formation_energy_eV_per_atom": -0.922, "structure_is_from": "the Materials Project"}, {"formula": "Mg2In", "space_group": "P-62m", "share_of_atoms": 0.3, "formation_energy_eV_per_atom": -0.13, "structure_is_from": "the Materials Project"}, {"formula": "MgIn", "space_group": "P4/mmm", "share_of_atoms": 0.2, "formation_energy_eV_per_atom": -0.136, "structure_is_from": "the Materials Project"}], "energy_above_that_mixture_meV_per_atom": 99}, "notes_on_the_results": {"notes": ["No lower state came from starting with parallel or opposed spins."]}, "run_times": {"relaxation_and_ground_state": ["The learned potential PET-MAD, first guess at the structure, which DFT may not use (5 atoms): 10 s on 4 vCPUs (Intel Xeon).", "r²SCAN single point, 9 runs: from 4 s (5 atoms, 108 k-points, spin-polarised) to 10 s (5 atoms, 500 k-points, light settings) on 4 vCPUs, summing to 54 s.", "r²SCAN relaxation (5 atoms, 500 k-points, 4 steps): 5 s on 4 vCPUs (Intel Xeon Platinum 8488C).", "r²SCAN single point with band energies (5 atoms, 9×9×9 k-mesh, bands at 118 k-points): 8 s on 4 vCPUs (Intel Xeon 6975P-C).", "Together these used 5.1 vCPU-minutes."]}}